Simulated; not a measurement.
{"material": "amorphous Si₆₀Al₄₀ oxynitride with 33% N", "family": "silicate glasses and oxynitrides", "design": {"base": "Si", "second": "Al", "second_percent": 40, "third": null, "third_percent": 0, "fourth": null, "fourth_percent": 0, "nitrogen": 33}, "nominal_atomic_percent": {"Al": 15.72, "N": 20.03, "O": 40.67, "Si": 23.58}, "method": "The learned potential PET-MAD-S 1.6 cooled 6 melts of about 100 atoms (starting temperature 3700 to 4300 K) at 81 to 94 K/ps, with its pressure corrected to DFT's, to 45% of their starting temperature, and then to 300 K in a few ps. r²SCAN+rVV10 then relaxed each glass's atoms and volume at 0 K. Springs kept the hot anions from pairing. So fast a quench leaves more disorder than a real glass has, and the composition may really crystallise or unmix. VASP then calculated the cells in r²SCAN+rVV10 at one k-point, without spin. A cell counts as relaxed if no force is over 0.15 eV/Å. A learned potential proposes how the ions follow a strain or a field, and directions in which it slides are pinned. That can leave one cell's modulus a fifth too high. The moduli are Voigt's averages, an upper bound. Neighbours are counted within 1.32 times the cation's usual distance to its three nearest anions, and their means are over the cations. The mean bond length averages each kind of bond's median. The formation energy is from the elements' crystals and molecules, whose runs had their own cutoff and k-meshes, with no correction. The electrons' responses are plain r²SCAN's. The spectrum is of independent electrons on a finer mesh, with the empty bands raised by HSE06's shift. Tauc's line is fitted where α is 30,000 to 200,000 per cm, and no gap is given where it ends well below the cells' lowest transitions. The index is at 633 nm, from ε∞ in a finite field, with that spectrum's dispersion.", "check_against_measurements": {"summary": "Against measurements on dense films and bulk glasses of oxides and oxynitrides, this method's mean error, and its root-mean-square error in a change, were: density 1% low and 5% (45 cases); Young's modulus 18% low and 21% (29 cases); index 1% high and 3% (34 cases); dielectric constant κ 3% low and 37% (76 cases); Tauc gap 13% low and 23% (31 cases, and 1 with no value). Over amorphous materials of all sorts, they were 1% high and 2% for 50 bond lengths, and 1% high and 13% for 53 coordination numbers. No formation energy or thermal conductivity was compared.", "properties": {"density": {"bar": "met", "least_change_taken_as_resolved": "12%"}, "Young's modulus": {"bar": "missed, with an error in a change of 21% (23% among films), against a bar of 11% and 64% for predicting no change", "least_change_taken_as_resolved": "26%"}, "refractive index": {"bar": "missed, with an error in a change of 4.1% among films, against a bar of 3.5% and 19% for predicting no change", "least_change_taken_as_resolved": "7%"}, "dielectric constant κ": {"bar": "missed, with an error in a change of 37% (45% among films), against a bar of 15% and 90% for predicting no change", "least_change_taken_as_resolved": "45%"}, "Tauc gap": {"bar": "missed, with an error in a change of 23%, against a bar of 9% and 39% for predicting no change", "least_change_taken_as_resolved": "26%"}, "mean bond length": {"bar": "missed, with an error in a change of 2.7% among films, against a bar of 2% and 22% for predicting no change", "least_change_taken_as_resolved": "4%"}, "mean coordination number": {"bar": "missed, with an error in a change of 13% (15% among films), against a bar of 10% and 69% for predicting no change", "least_change_taken_as_resolved": "17%"}}}, "density_g_per_cm3": {"mean": 2.853, "standard_error": 0.033, "cells": 6}, "youngs_modulus_gpa": {"mean": 151.366, "standard_error": 3.062, "cells": 5}, "refractive_index": {"mean": 1.739, "standard_error": 0.012, "cells": 4}, "static_dielectric_constant": {"mean": 7.039, "standard_error": 0.187, "cells": 4}, "tauc_gap_ev": {"mean": 5.443, "standard_error": 0.102, "cells": 4}, "mean_coordination": {"mean": 4.055, "standard_error": 0.032, "cells": 6}, "mean_bond_length_angstrom": {"mean": 1.732, "standard_error": 0.003, "cells": 6}, "formation_energy_ev_per_atom": {"mean": -2.342, "standard_error": 0.011, "cells": 6}, "reuss_lower_bound_on_youngs_modulus_gpa": 144.063, "neighbours": {"Al": {"N": {"number": 1.337, "median_distance_angstrom": 1.863}, "O": {"number": 2.789, "median_distance_angstrom": 1.796}}, "N": {"Al": {"number": 1.05, "median_distance_angstrom": 1.863}, "Si": {"number": 2.091, "median_distance_angstrom": 1.722}}, "O": {"Al": {"number": 1.082, "median_distance_angstrom": 1.796}, "Si": {"number": 1.29, "median_distance_angstrom": 1.634}}, "Si": {"N": {"number": 1.782, "median_distance_angstrom": 1.722}, "O": {"number": 2.225, "median_distance_angstrom": 1.634}}}, "spectrum": {"note": "Near and below the gap it includes the defect states that so fast a quench leaves.", "photon_energy_ev": [4.4, 4.9, 5.4, 5.9, 6.4, 6.9, 7.4, 7.9, 8.4], "epsilon_2": [0.002, 0.017, 0.042, 0.117, 0.232, 0.489, 0.743, 1.252, 1.642]}, "notes_on_the_results": {"remarks": ["Cell 3 gave no elastic constants. They came out unstable, which this method's noise can cause.", "HSE06's highest filled and lowest empty levels at Γ, which may be a defect's, lie 4.17, 4.67, 4.52, 4.39 eV apart in the cells. It puts the six levels on each side of the gap 0.98 eV further apart, on average, than r²SCAN does.", "Tauc's line is fitted to the cells' mean r²SCAN spectrum of independent electrons, raised by that much, where α is 30,000 to 200,000 cm⁻¹. α first reaches 10,000 cm⁻¹ at 5.60 eV and 100,000 cm⁻¹ at 7.10 eV.", "The cells' own indices are 1.728, 1.751, 1.711, 1.767, and those cells' mean density is 2.845 g/cm³."]}, "run_times": ["melt and quench on the learned potential PET-MAD-S 1.6 (with VASP's single points, to correct its pressure), 6 runs (99 to 102 atoms): 3,871 to 6,408 s each on 4 vCPUs (AMD EPYC, Intel Xeon).", "r²SCAN+rVV10 relaxation in VASP, 6 runs (99 to 102 atoms): 283 to 392 s each on 16 vCPUs (AMD EPYC, Intel Xeon).", "r²SCAN response to a field in VASP, 4 runs (99 to 102 atoms): 659 to 990 s each on 16 vCPUs (AMD EPYC).", "r²SCAN+rVV10 force constants in VASP, 4 runs (99 to 102 atoms): 364 to 575 s each on 16 vCPUs (AMD EPYC, Intel Xeon).", "r²SCAN+rVV10 elastic constants in VASP, 5 runs (99 to 102 atoms): 620 to 803 s each on 16 vCPUs (AMD EPYC, Intel Xeon).", "HSE06 levels in VASP, 4 runs (99 to 102 atoms): 116 to 157 s each on 16 vCPUs (AMD EPYC).", "r²SCAN optical spectrum in VASP, 4 runs (99 to 102 atoms): 361 to 1,024 s each on 16 vCPUs (AMD EPYC).", "r²SCAN+rVV10 elastic constants in VASP, with no result: 1,031 s on 16 vCPUs (AMD EPYC)."]}